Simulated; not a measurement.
{"formula": "C8H24Cl2N2O", "space_group": "C2/c", "property": "band gap under pressure", "method": {"name": "r²SCAN+rVV10, from cells of slightly less and more volume with the shape and atoms relaxed, at 0 K", "program": "dft", "known_error": "In our tests of r²SCAN on nine mostly stiff crystals without moments, the gap's dE/d ln V was on average 1.0 eV from the measured one and its dE/dP 7 meV per GPa, though a soft crystal's error per GPa can be many times that."}, "notes": ["Its molecules, chains or layers are only weakly bound to one another, so the modulus, and any slope per GPa, is rough.", "The remaining notes are on the crystal's structure and ground state.", "In a crystal of molecules, the gap in r²SCAN+rVV10 was typically 35 to 45% narrower than by G₀W₀ in our tests."], "structure": {"cell": {"a": 23.575, "b": 4.94, "c": 10.844, "beta": 101.74}, "sites": [["C", "8f", 0.1297, 0.1746, 0.193], ["C", "8f", 0.1529, 0.0815, 0.7624], ["C", "8f", 0.2046, 0.0247, 0.8685], ["C", "8f", 0.2273, 0.2794, 0.941], ["H", "8f", 0.0218, 0.3252, 0.8131], ["H", "8f", 0.0425, 0.0723, 0.1785], ["H", "8f", 0.0544, 0.306, 0.0719], ["H", "8f", 0.0687, -0.0225, 0.055], ["H", "8f", 0.1186, 0.1726, 0.8035], ["H", "8f", 0.1277, 0.3374, 0.2596], ["H", "8f", 0.156, 0.2402, 0.1264], ["H", "8f", 0.1639, 0.2298, 0.6959], ["H", "8f", 0.1911, 0.1214, 0.4331], ["H", "8f", 0.1907, 0.3894, 0.966], ["H", "8f", 0.2396, 0.0727, 0.3318], ["H", "8f", 0.2455, 0.4171, 0.8797], ["O", "4e", 0, 0.7979, 0.25], ["N", "8f", 0.0697, 0.1326, 0.1204], ["Cl", "8f", 0.0673, 0.3637, 0.4381]], "relaxed_in": "r²SCAN+rVV10", "starting_structure": "a measured one from the Crystallography Open Database"}, "values": {"gap_slope_with_pressure_meV_per_GPa": null, "gap_slope_with_log_volume_eV": null, "least_direct_gap_slope_with_log_volume_eV": -3.24, "hydrostatic_bulk_modulus_GPa": 14.0}, "ground_state": {"method": "r²SCAN+rVV10", "program": "dft", "energy_above_hull_meV_per_atom": 53, "band_gap_eV": 5.95, "magnetic_order": "none"}, "notes_on_the_results": {"notes": ["With 2% less and more volume (steps of 0.02 in ln V), and the shape and atoms relaxed, the pressure changes by +0.30 and −0.26 GPa, which is a bulk modulus of 14.0 GPa. Each 1% of volume changes a by 0.50%, b by 0.29% and c by 0.29%, and the angles too.", "The r²SCAN+rVV10 gap changes by +62 meV when squeezed and by −74 meV when stretched. Those make no single slope, as the bottom of the conduction bands moves to another k-point when stretched. The squeezed side alone gives a dE/d ln V of −3.10 eV and the stretched side −3.71, and neither counts as a result.", "The least direct gap changes by +65 meV when squeezed and by −64 meV when stretched, so its dE/d ln V is −3.24 eV and its dE/dP is 231.4 meV per GPa.", "The remaining notes are on the crystal's structure and ground state.", "Its volume ends 7% smaller than in the measured structure from which it began. The calculation leaves out thermal and zero-point expansion."]}, "run_times": {"this_property": ["r²SCAN+rVV10 relaxation in a fixed cell, 9 runs (74 atoms, 80 k-points): from 20 s (2 steps) to 1.8 min (7 steps) on 16 vCPUs (Intel Xeon), summing to 7.4 min.", "r²SCAN+rVV10 single point with band energies, 3 runs (74 atoms, 25 k-points, bands at 27 k-points): 20 to 22 s each on 16 vCPUs (Intel Xeon), summing to 63 s.", "Together these used 2.3 vCPU-hours."]}}